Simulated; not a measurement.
{"formula": "Cs5As2At", "space_group": "I4/mcm", "property": "electric field gradients and quadrupole couplings", "method": {"name": "r²SCAN+rVV10", "program": "dft", "known_error": "In our tests on 74 crystals, 83 quadrupole couplings of various elements lay typically 10% from the measured ones, and within 25% four times in five, though small ones can be far off."}, "notes": ["The gradients are for atoms at rest. Vzz is the tensor's principal value of largest size. A coupling is the size of eQVzz/h, for the isotope's tabulated quadrupole moment Q (Stone, IAEA, INDC(NDS)-0833, 2021). A site's number counts its element's sites in the structure's order.", "Spin–orbit coupling is left out, which can move the gradients at and beside At. In our tests it moved some heavy elements' by next to nothing, and Bi's in Bi₂Se₃ by over half.", "We haven't compared a gradient at At with measurement, so the known error doesn't cover it.", "The remaining notes are on the crystal's structure and ground state.", "Nearly all the compounds of At from which the hull is built are copies of like elements' compounds, so a missing competing phase is likelier than usual.", "Spin–orbit coupling, left out unless a result names it, is strong in At. In our r²SCAN tests it raised four astatides' formation energies by 0.2 eV per At atom, lowered KAtF₄'s by as much, and narrowed the astatides' gaps by up to 0.9 eV."], "caution": "Some of these results are doubtful; see the notes after them.", "values": {"sites": {"Cs1": {"Vzz_1e21_V_per_m2": 10.2, "asymmetry": 0.0, "isotope": "133Cs", "quadrupole_coupling_size_MHz": 0.849, "highest_NQR_line_MHz": 0.182}, "Cs2": {"Vzz_1e21_V_per_m2": -8.66, "asymmetry": 0.82, "isotope": "133Cs", "quadrupole_coupling_size_MHz": 0.718, "highest_NQR_line_MHz": 0.143}, "As": {"Vzz_1e21_V_per_m2": 29.1, "asymmetry": 0.07, "Vzz_axis": "at right angles to c (towards a neighbouring As)", "isotope": "75As", "quadrupole_coupling_size_MHz": 219, "highest_NQR_line_MHz": 110}, "At": {"Vzz_1e21_V_per_m2": 4.67, "asymmetry": 0.0}}}, "structure": {"cell": {"a": 9.483, "c": 16.713}, "sites": [["Cs", "4c", 0, 0, 0], ["Cs", "16l", 0.1818, 0.6818, 0.1326], ["As", "8h", 0.404, 0.904, 0], ["At", "4a", 0, 0, 0.25]], "relaxed_in": "r²SCAN+rVV10", "starting_structure": "a guess, made by putting other elements into another crystal's structure, with its cell estimated from like compounds, by learned potentials and a fit to DFT's volumes"}, "ground_state": {"method": "r²SCAN+rVV10", "program": "dft", "energy_above_hull_meV_per_atom": 6, "magnetic_order": "none"}, "notes_on_the_results": {"notes": ["Among the atoms of As, Vzz lies along 2 different directions.", "By Löwdin's projections, As's p orbital along the axis of Vzz holds 0.93 electrons, and the two across it 1.41 each on average. These counts move charge from anions to cations, so they compare only between sites with like neighbours, and to about 0.03 electron. In our tests such counts followed large changes of a gradient, but not always those of about 10%.", "Where the asymmetry is near 1, Vzz's sign and axis say little.", "The remaining notes are on the crystal's structure and ground state.", "In r²SCAN+rVV10, a gap as narrow as this crystal's is often half the real one, or less."]}, "run_times": {"this_property": ["r²SCAN+rVV10 single point with electric field gradients (16 atoms, 75 k-points): 22 s on 16 vCPUs (Intel Xeon).", "r²SCAN+rVV10 single point (16 atoms, 75 k-points): 27 s on 16 vCPUs (Intel Xeon).", "Together these used 13 vCPU-minutes."]}}